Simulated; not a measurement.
{"formula": "MgPTe3", "space_group": "R-3", "property": "refractive index and optical absorption", "method": {"name": "r²SCAN+rVV10 by independent particles, moved to HSE06's gap, without excitons, local fields, phonons or spin–orbit coupling", "program": "dft", "known_error": "In our tests on 54 crystals with direct gaps over 1.2 eV, it missed the refractive index measured below the gap by 3% on average, while Abbe numbers were about a quarter too high, and absorption near the edge was often only half the measured."}, "notes": ["Local fields would lower the index and the absorption most for light polarised perpendicular to its layers. In our tests on four layered semiconductors, that index less the one within the layers was 0.2 to 0.6 too high, so a large birefringence may be half the real one, and a small one many times too small or of the wrong sign. If p, d or f levels of Te form a band edge, spin–orbit coupling mixes them, which can brighten a weak or forbidden transition, though not one that parity forbids, and can shrink the spread between polarisations.", "The onsets share the error of HSE06's gap. In our tests on 150 semiconductors to which it gave 1 to 4 eV, HSE06 missed the measured gap by 0.3 eV on average, and was up to about 1 eV too narrow in ionic ones.", "Coordinates of k are in the reciprocal axes of the conventional cell.", "The remaining notes are on the crystal's structure and ground state.", "The gap in r²SCAN+rVV10 is typically 20 to 30% too narrow, by our tests."], "caution": "Some of these results are doubtful; see the notes after them.", "values": {"refractive_index_at_long_wavelengths": 3.02, "electronic_permittivity": 9.12, "refractive_index_at_589_nm": 3.73, "refractive_index_at_589_nm_by_polarisation": {"across c": 3.89, "along c": 3.39}, "birefringence_at_long_wavelengths": 0.429, "birefringence_at_589_nm": 0.499, "abbe_number": null, "onset_of_direct_absorption_at_1_per_μm_eV": 2.0, "onset_above_band_gap_eV": 0.21, "onset_of_direct_absorption_at_10_per_μm_eV": 2.35, "direct_absorption_at_589_nm_per_μm": 1.9, "efficiency_of_an_ideal_solar_cell_0.5_μm_thick_by_direct_absorption_percent": 21.5}, "structure": {"cell": {"a": 6.971, "c": 21.363}, "sites": [["Mg", "6c", 0, 0, 0.1707], ["P", "6c", 0, 0, 0.4473], ["Te", "18f", 0.0044, 0.3248, 0.0805]], "relaxed_in": "r²SCAN+rVV10", "starting_structure": "a calculated one from the Alexandria database"}, "ground_state": {"method": "r²SCAN+rVV10", "program": "dft", "energy_above_hull_meV_per_atom": 47, "magnetic_order": "none"}, "notes_on_the_results": {"notes": ["Every transition is moved up by 0.41 eV, which makes the least direct gap 1.79 eV, as in HSE06. That is also its band gap.", "The transition across r²SCAN+rVV10's least direct gap, at a point near k = (0.33, 0.33, 0.5), is weak: its Kane energy 2|p|²/m is 0.02 eV, as a mean over polarisations (0.02 across c and 0.00 along c). The first transition at that point whose mean Kane energy is 1 eV or more lies 1.72 eV higher.", "Some polarisation reaches 1 per μm at 1.99 eV, and at 2.10 eV all of them do, a spread of 0.11 eV. By axis, it is first reached at 1.99 eV across c and 2.10 eV along c.", "Up to 9 eV, the mean ε₂, smoothed by 0.1 eV, has peaks of 14 at 3.9 eV and 10 at 6.0 eV.", "Light of 589 nm lies above the direct gap, so the index there is the real part of a complex one, which we haven't tested and which can change fast with the wavelength. The mean index rises by 0.4445 from 656 to 486 nm, for an Abbe number of 6.2, which doesn't count, since the crystal absorbs at or near those wavelengths.", "Sunlight (AM1.5G) offers 19.9 mA/cm² above the band gap of 1.79 eV, of which a film 500 nm thick on a mirror, with no reflection at its front, absorbs 15.7. With only the radiative loss of a perfect absorber with that gap, a film's efficiency would be 21.5%.", "Spin–orbit coupling, which is left out, narrows the band gap by 0.10 eV, but hardly changes the least direct one."]}, "run_times": {"this_property": ["HSE06 single point with band energies (10 atoms, 4×4×4 k-mesh, bands at 3 k-points): 40 s on 16 vCPUs (AMD EPYC).", "r²SCAN+rVV10 single point with independent-particle optics (10 atoms, 4×4×4 k-mesh, 116 bands, k·p interpolation between the k-points): 52 s on 4 vCPUs (AMD EPYC).", "r²SCAN+rVV10 single point with independent-particle optics (10 atoms, 4×4×4 k-mesh, 1 k-point for the optics, 17 empty bands): 34 s on 4 vCPUs (AMD EPYC).", "Together these used 16 vCPU-minutes."]}}